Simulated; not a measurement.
{"series": "on amorphous Ta₂O₅ with 4.7 OH per nm²: first HfL₄ binds at O–H and loses L as HL; and in this step the grafted group loses L as HL to another O–H", "what_changes": "the ligand L", "about": "These values are gathered from the members' own records, and the series may have further members that aren't given here. A pair of members is compared in the methods that have both. The methods disagree on it if two put it in opposite orders, each by more than any stated margin, and it's otherwise too close to tell if one is within that margin. Signs are counted likewise. A percentage is null where the mean size is within the margin. Agreement between methods doesn't show that they're right.", "quantities": [{"quantity": "the barrier from the lowest earlier minimum on the surface to the saddle, in eV", "methods_and_checks": ["Plane-wave PAW DFT on slabs in the DFT code, with no zero-point terms. A learned potential proposed the structures, r²SCAN+rVV10 converged them, and any other method is a single point on those. This sort of step missed our check against measurements. Against 4 measured apparent activation energies, of silanes with silica's OH and of water with Al–CH₃, with zero-point terms added, r²SCAN+rVV10 was off by 0.27 eV on average (31% of their mean size), and too low in 2. On the same structures the error was 0.26 eV (30%) in HSE06-D3(BJ), 0.28 eV (33%) in rev-vdW-DF2, 0.48 eV (56%) in RPBE. Of 5 differences over 0.3 eV between those cases, r²SCAN+rVV10 had the right sign in 3, and was off by 0.45 eV (55%) on average. One reference was measured in supercritical CO₂, and one is our slope through two measured rates. No barrier of a metal precursor, or on a nitride, was checked. As a rough test of energies, one molecule's ligand exchanges in r²SCAN+rVV10 released this share of a whole cycle's measured heat, which includes the film's condensation: 72% for Al₂O₃. RPBE has no dispersion term, so can put a state that dispersion binds, as it does a large adsorbed molecule, far too high. The methods' agreement is therefore also counted without it."], "members": [{"member": "Cl", "note": "Its own record lists a doubt. Its step draws two distant sites together, and its energies may be far lower at a closer pair. It lies at whichever site of one amorphous patch its own search chose, so a difference from another member can be that of their sites.", "r²SCAN+rVV10": 0.98, "HSE06-D3(BJ)": 1.01, "rev-vdW-DF2": 0.88, "RPBE": 0.82, "ωB97M-V": 1.09}, {"member": "NEtMe", "note": "Its own record lists a doubt. Its step draws two distant sites together, and its energies may be far lower at a closer pair. It lies at whichever site of one amorphous patch its own search chose, so a difference from another member can be that of their sites.", "r²SCAN+rVV10": 0.08, "HSE06-D3(BJ)": 0.08, "rev-vdW-DF2": 0.08, "RPBE": 0.08, "ωB97M-V": 0.09}, {"member": "NMe₂", "note": "Its own record lists a doubt. It counts from a metastable form of the surface, which other members may not. Its largest rise ends at a product far above its lowest. It lies at whichever site of one amorphous patch its own search chose, so a difference from another member can be that of their sites.", "r²SCAN+rVV10": 0.79, "HSE06-D3(BJ)": 0.74, "rev-vdW-DF2": 0.74, "RPBE": 0.74, "ωB97M-V": 0.9}], "agreement": {"margin": 0.03, "all methods but RPBE": {"on_each_member's_sign": {"agree": 3, "disagree": 0}, "on_each_pair's_order": {"agree": 3, "disagree": 0}}, "all methods": {"on_each_member's_sign": {"agree": 3, "disagree": 0}, "on_each_pair's_order": {"agree": 3, "disagree": 0}}, "HSE06-D3(BJ) against r²SCAN+rVV10": {"on_each_member's_sign": {"agree": 3, "disagree": 0}, "on_each_pair's_order": {"agree": 3, "disagree": 0}, "mean_difference": -0.00667, "mean_absolute_difference_as_percent_of_the_mean_size": 4.3, "mean_absolute_difference_in_changes_between_members_as_percent_of_their_mean_size": 8.9}, "rev-vdW-DF2 against r²SCAN+rVV10": {"on_each_member's_sign": {"agree": 3, "disagree": 0}, "on_each_pair's_order": {"agree": 3, "disagree": 0}, "mean_difference": -0.05, "mean_absolute_difference_as_percent_of_the_mean_size": 8.1, "mean_absolute_difference_in_changes_between_members_as_percent_of_their_mean_size": 11.1}, "ωB97M-V against r²SCAN+rVV10": {"on_each_member's_sign": {"agree": 3, "disagree": 0}, "on_each_pair's_order": {"agree": 3, "disagree": 0}, "mean_difference": 0.0767, "mean_absolute_difference_as_percent_of_the_mean_size": 12.4, "mean_absolute_difference_in_changes_between_members_as_percent_of_their_mean_size": 11.1}, "RPBE against r²SCAN+rVV10": {"on_each_member's_sign": {"agree": 3, "disagree": 0}, "on_each_pair's_order": {"agree": 3, "disagree": 0}, "mean_difference": -0.07, "mean_absolute_difference_as_percent_of_the_mean_size": 11.4, "mean_absolute_difference_in_changes_between_members_as_percent_of_their_mean_size": 17.8}}}, {"quantity": "the largest rise on the whole way from the reactants to the products, any desorption included, in eV", "methods_and_checks": ["Plane-wave PAW DFT on slabs in the DFT code, with no zero-point terms. A learned potential proposed the structures, r²SCAN+rVV10 converged them, and any other method is a single point on those. This sort of step missed our check against measurements. Against 4 measured apparent activation energies, of silanes with silica's OH and of water with Al–CH₃, with zero-point terms added, r²SCAN+rVV10 was off by 0.27 eV on average (31% of their mean size), and too low in 2. On the same structures the error was 0.26 eV (30%) in HSE06-D3(BJ), 0.28 eV (33%) in rev-vdW-DF2, 0.48 eV (56%) in RPBE. Of 5 differences over 0.3 eV between those cases, r²SCAN+rVV10 had the right sign in 3, and was off by 0.45 eV (55%) on average. One reference was measured in supercritical CO₂, and one is our slope through two measured rates. No barrier of a metal precursor, or on a nitride, was checked. As a rough test of energies, one molecule's ligand exchanges in r²SCAN+rVV10 released this share of a whole cycle's measured heat, which includes the film's condensation: 72% for Al₂O₃. RPBE has no dispersion term, so can put a state that dispersion binds, as it does a large adsorbed molecule, far too high. The methods' agreement is therefore also counted without it."], "members": [{"member": "Cl", "note": "Its own record lists a doubt. Its step draws two distant sites together, and its energies may be far lower at a closer pair. It lies at whichever site of one amorphous patch its own search chose, so a difference from another member can be that of their sites.", "r²SCAN+rVV10": 1.15, "HSE06-D3(BJ)": 1.13, "rev-vdW-DF2": 0.96, "RPBE": 0.82, "ωB97M-V": 1.15}, {"member": "NEtMe", "note": "Its own record lists a doubt. Its step draws two distant sites together, and its energies may be far lower at a closer pair. It lies at whichever site of one amorphous patch its own search chose, so a difference from another member can be that of their sites.", "r²SCAN+rVV10": 0.96, "HSE06-D3(BJ)": 0.92, "rev-vdW-DF2": 0.83, "RPBE": 0.08, "ωB97M-V": 1.07}, {"member": "NMe₂", "note": "Its own record lists a doubt. It counts from a metastable form of the surface, which other members may not. Its largest rise ends at a product far above its lowest. It lies at whichever site of one amorphous patch its own search chose, so a difference from another member can be that of their sites.", "r²SCAN+rVV10": 1.82, "HSE06-D3(BJ)": 1.83, "rev-vdW-DF2": 1.62, "RPBE": 0.84, "ωB97M-V": 1.86}], "agreement": {"margin": 0.03, "all methods but RPBE": {"on_each_member's_sign": {"agree": 3, "disagree": 0}, "on_each_pair's_order": {"agree": 3, "disagree": 0}}, "all methods": {"on_each_member's_sign": {"agree": 3, "disagree": 0}, "on_each_pair's_order": {"agree": 2, "disagree": 0, "too_close_to_tell": 1}}, "HSE06-D3(BJ) against r²SCAN+rVV10": {"on_each_member's_sign": {"agree": 3, "disagree": 0}, "on_each_pair's_order": {"agree": 3, "disagree": 0}, "mean_difference": -0.0167, "mean_absolute_difference_as_percent_of_the_mean_size": 1.8, "mean_absolute_difference_in_changes_between_members_as_percent_of_their_mean_size": 5.8}, "rev-vdW-DF2 against r²SCAN+rVV10": {"on_each_member's_sign": {"agree": 3, "disagree": 0}, "on_each_pair's_order": {"agree": 3, "disagree": 0}, "mean_difference": -0.173, "mean_absolute_difference_as_percent_of_the_mean_size": 13.2, "mean_absolute_difference_in_changes_between_members_as_percent_of_their_mean_size": 8.1}, "ωB97M-V against r²SCAN+rVV10": {"on_each_member's_sign": {"agree": 3, "disagree": 0}, "on_each_pair's_order": {"agree": 3, "disagree": 0}, "mean_difference": 0.05, "mean_absolute_difference_as_percent_of_the_mean_size": 3.8, "mean_absolute_difference_in_changes_between_members_as_percent_of_their_mean_size": 12.8}, "RPBE against r²SCAN+rVV10": {"on_each_member's_sign": {"agree": 3, "disagree": 0}, "on_each_pair's_order": {"agree": 2, "disagree": 0, "too_close_to_tell": 1}, "mean_difference": -0.73, "mean_absolute_difference_as_percent_of_the_mean_size": 55.7, "mean_absolute_difference_in_changes_between_members_as_percent_of_their_mean_size": 75.6}}}, {"quantity": "the reaction energy, in eV", "methods_and_checks": ["Plane-wave PAW DFT on slabs in the DFT code, with no zero-point terms. A learned potential proposed the structures, r²SCAN+rVV10 converged them, and any other method is a single point on those. This sort of step missed our check against measurements. Against 4 measured apparent activation energies, of silanes with silica's OH and of water with Al–CH₃, with zero-point terms added, r²SCAN+rVV10 was off by 0.27 eV on average (31% of their mean size), and too low in 2. On the same structures the error was 0.26 eV (30%) in HSE06-D3(BJ), 0.28 eV (33%) in rev-vdW-DF2, 0.48 eV (56%) in RPBE. Of 5 differences over 0.3 eV between those cases, r²SCAN+rVV10 had the right sign in 3, and was off by 0.45 eV (55%) on average. One reference was measured in supercritical CO₂, and one is our slope through two measured rates. No barrier of a metal precursor, or on a nitride, was checked. As a rough test of energies, one molecule's ligand exchanges in r²SCAN+rVV10 released this share of a whole cycle's measured heat, which includes the film's condensation: 72% for Al₂O₃. RPBE has no dispersion term, so can put a state that dispersion binds, as it does a large adsorbed molecule, far too high. The methods' agreement is therefore also counted without it."], "members": [{"member": "Cl", "note": "Its own record lists a doubt. Its step draws two distant sites together, and its energies may be far lower at a closer pair. It lies at whichever site of one amorphous patch its own search chose, so a difference from another member can be that of their sites.", "r²SCAN+rVV10": 1.15, "HSE06-D3(BJ)": 1.13, "rev-vdW-DF2": 0.96, "RPBE": 0.18, "ωB97M-V": 1.15}, {"member": "NEtMe", "note": "Its own record lists a doubt. Its step draws two distant sites together, and its energies may be far lower at a closer pair. It lies at whichever site of one amorphous patch its own search chose, so a difference from another member can be that of their sites.", "r²SCAN+rVV10": -0.22, "HSE06-D3(BJ)": -0.3, "rev-vdW-DF2": -0.28, "RPBE": -1.5, "ωB97M-V": -0.26}, {"member": "NMe₂", "note": "Its own record lists a doubt. It counts from a metastable form of the surface, which other members may not. Its largest rise ends at a product far above its lowest. It lies at whichever site of one amorphous patch its own search chose, so a difference from another member can be that of their sites.", "r²SCAN+rVV10": 0.45, "HSE06-D3(BJ)": 0.39, "rev-vdW-DF2": 0.26, "RPBE": -1.45, "ωB97M-V": 0.52}], "agreement": {"margin": 0.03, "all methods but RPBE": {"on_each_member's_sign": {"agree": 3, "disagree": 0}, "on_each_pair's_order": {"agree": 3, "disagree": 0}}, "all methods": {"on_each_member's_sign": {"agree": 2, "disagree": 1}, "on_each_pair's_order": {"agree": 3, "disagree": 0}}, "HSE06-D3(BJ) against r²SCAN+rVV10": {"on_each_member's_sign": {"agree": 3, "disagree": 0}, "on_each_pair's_order": {"agree": 3, "disagree": 0}, "mean_difference": -0.0533, "mean_absolute_difference_as_percent_of_the_mean_size": 8.8, "mean_absolute_difference_in_changes_between_members_as_percent_of_their_mean_size": 4.4}, "rev-vdW-DF2 against r²SCAN+rVV10": {"on_each_member's_sign": {"agree": 3, "disagree": 0}, "on_each_pair's_order": {"agree": 3, "disagree": 0}, "mean_difference": -0.147, "mean_absolute_difference_as_percent_of_the_mean_size": 24.2, "mean_absolute_difference_in_changes_between_members_as_percent_of_their_mean_size": 9.5}, "ωB97M-V against r²SCAN+rVV10": {"on_each_member's_sign": {"agree": 3, "disagree": 0}, "on_each_pair's_order": {"agree": 3, "disagree": 0}, "mean_difference": 0.01, "mean_absolute_difference_as_percent_of_the_mean_size": 6.0, "mean_absolute_difference_in_changes_between_members_as_percent_of_their_mean_size": 8.0}, "RPBE against r²SCAN+rVV10": {"on_each_member's_sign": {"agree": 2, "disagree": 1}, "on_each_pair's_order": {"agree": 3, "disagree": 0}, "mean_difference": -1.38, "mean_absolute_difference_as_percent_of_the_mean_size": 228.0, "mean_absolute_difference_in_changes_between_members_as_percent_of_their_mean_size": 67.9}}}]}